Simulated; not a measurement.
{"series": "the step X• + NH₃ → X–NH₂ + H (X is the site's own atom), at the dangling bonds in a stack of SiO₂ on the polar faces of 4H-SiC", "what_changes": "the site", "about": "These values are gathered from the members' own records, and the series may have further members that aren't given here. A pair of members is compared in the methods that have both. The methods disagree on it if two put it in opposite orders, each by more than any stated margin, and it's otherwise too close to tell if one is within that margin. Signs are counted likewise. A percentage is null where the mean size is within the margin. Agreement between methods doesn't show that they're right.", "quantities": [{"quantity": "the barrier from the start, in eV", "methods_and_checks": ["Plane-wave PAW DFT, with waves that fade out about a cutoff of 510 eV and end at 561, the one k-point (¼, ¼, ¼) and 0.01 eV of Gaussian smearing. A learned potential proposed each route, and r²SCAN and HSE06 each relaxed its ends and its elastic band, unless a member's note says otherwise. The other hybrids are single points on HSE06's path, and the other functionals on r²SCAN's. Each member has its own lowest route, so the partner atoms can differ, as well as what the series changes. A route has a start and an end. Each is this route's own local minimum, with the reactants or the products side by side, and their lowest form can lie well under it. A site alone was relaxed once from the clean stack's structure, with no search for lower forms. Against 10 measured activation energies of H₂'s reaction with dangling bonds and of the H's loss, with zero-point terms, HSE06 was 0.35 eV off on average (16% of their size). That missed our marks, but beat predicting no change between like cases. The others' mean misses were: HISS 0.36 eV (17%), r²SCAN 0.39 eV (18%). At the Si and Ge of a channel, its barriers counted from H₂ in the gas were on average 0.33 eV too low (21%), and its energies to free an H atom 0.48 eV too high (18%). Some of the measured barriers count from H₂ dissolved in the oxide, which could move that first error by 0.1 eV (6%) either way. Those are all in Si, SiGe, SiC or SiO₂, and no other material's, passivant's or step's energy was checked."], "members": [{"member": "a dangling bond on C, backed by three Si, at H184, 0.8 Å into the 4H-SiC from interface 2, the C face, (000-1), of 4H-SiC under SiO₂", "HSE06": 3.43, "HISS": 3.69, "LC-ωPBE": 3.62, "r²SCAN": 3.34, "r²SCAN+rVV10": 3.29, "RPBE": 3.3}, {"member": "a dangling bond on C, backed by three Si, at H187, 0.8 Å into the 4H-SiC from interface 2, the C face, (000-1), of 4H-SiC under SiO₂", "HSE06": 1.88, "HISS": 2.07, "LC-ωPBE": 2.03, "r²SCAN": 1.87, "r²SCAN+rVV10": 1.84, "RPBE": 1.72}, {"member": "a dangling bond on Si, backed by three C, at H183, 0.8 Å into the 4H-SiC from interface 1, the Si face, (0001), of 4H-SiC under SiO₂", "note": "In HSE06 and r²SCAN the program warned that an end may lie above its minimum, which would make the barrier from it too low. In HSE06 the path from the end has to climb at least 0.97 eV out of a well past the top, which is more than its barrier. So no rate is given that way. In HSE06 the path passes a well of at least 0.97 eV, so it is more than one step, and only one of its tops was climbed. In HSE06 the path dips at least 0.76 eV under its start on that side of the top, so the barrier from that dip is higher. In r²SCAN the path from the end has to climb at least 0.88 eV out of a well past the top, which is more than its barrier. So no rate is given that way. In r²SCAN the path passes a well of at least 0.88 eV, so it is more than one step, and only one of its tops was climbed. In r²SCAN the path dips at least 0.65 eV under its start on that side of the top, so the barrier from that dip is higher.", "HSE06": 2.17, "HISS": 2.34, "LC-ωPBE": 2.27, "r²SCAN": 2.21, "r²SCAN+rVV10": 2.19, "RPBE": 2.2}], "agreement": {"margin": 0.05, "all methods": {"on_each_member's_sign": {"agree": 3, "disagree": 0}, "on_each_pair's_order": {"agree": 3, "disagree": 0}}, "HISS against HSE06": {"on_each_member's_sign": {"agree": 3, "disagree": 0}, "on_each_pair's_order": {"agree": 3, "disagree": 0}, "mean_difference": 0.207, "mean_absolute_difference_as_percent_of_the_mean_size": 8.3, "mean_absolute_difference_in_changes_between_members_as_percent_of_their_mean_size": 5.8}, "LC-ωPBE against HSE06": {"on_each_member's_sign": {"agree": 3, "disagree": 0}, "on_each_pair's_order": {"agree": 3, "disagree": 0}, "mean_difference": 0.147, "mean_absolute_difference_as_percent_of_the_mean_size": 5.9, "mean_absolute_difference_in_changes_between_members_as_percent_of_their_mean_size": 5.8}, "r²SCAN against HSE06": {"on_each_member's_sign": {"agree": 3, "disagree": 0}, "on_each_pair's_order": {"agree": 3, "disagree": 0}, "mean_difference": -0.02, "mean_absolute_difference_as_percent_of_the_mean_size": 1.9, "mean_absolute_difference_in_changes_between_members_as_percent_of_their_mean_size": 8.4}, "r²SCAN+rVV10 against HSE06": {"on_each_member's_sign": {"agree": 3, "disagree": 0}, "on_each_pair's_order": {"agree": 3, "disagree": 0}, "mean_difference": -0.0533, "mean_absolute_difference_as_percent_of_the_mean_size": 2.7, "mean_absolute_difference_in_changes_between_members_as_percent_of_their_mean_size": 10.3}, "RPBE against HSE06": {"on_each_member's_sign": {"agree": 3, "disagree": 0}, "on_each_pair's_order": {"agree": 3, "disagree": 0}, "mean_difference": -0.0867, "mean_absolute_difference_as_percent_of_the_mean_size": 4.3, "mean_absolute_difference_in_changes_between_members_as_percent_of_their_mean_size": 12.3}}}, {"quantity": "the reverse barrier, in eV", "methods_and_checks": ["Plane-wave PAW DFT, with waves that fade out about a cutoff of 510 eV and end at 561, the one k-point (¼, ¼, ¼) and 0.01 eV of Gaussian smearing. A learned potential proposed each route, and r²SCAN and HSE06 each relaxed its ends and its elastic band, unless a member's note says otherwise. The other hybrids are single points on HSE06's path, and the other functionals on r²SCAN's. Each member has its own lowest route, so the partner atoms can differ, as well as what the series changes. A route has a start and an end. Each is this route's own local minimum, with the reactants or the products side by side, and their lowest form can lie well under it. A site alone was relaxed once from the clean stack's structure, with no search for lower forms. Against 10 measured activation energies of H₂'s reaction with dangling bonds and of the H's loss, with zero-point terms, HSE06 was 0.35 eV off on average (16% of their size). That missed our marks, but beat predicting no change between like cases. The others' mean misses were: HISS 0.36 eV (17%), r²SCAN 0.39 eV (18%). At the Si and Ge of a channel, its barriers counted from H₂ in the gas were on average 0.33 eV too low (21%), and its energies to free an H atom 0.48 eV too high (18%). Some of the measured barriers count from H₂ dissolved in the oxide, which could move that first error by 0.1 eV (6%) either way. Those are all in Si, SiGe, SiC or SiO₂, and no other material's, passivant's or step's energy was checked."], "members": [{"member": "a dangling bond on C, backed by three Si, at H184, 0.8 Å into the 4H-SiC from interface 2, the C face, (000-1), of 4H-SiC under SiO₂", "HSE06": 1.09, "HISS": 1.28, "LC-ωPBE": 1.39, "r²SCAN": 0.88, "r²SCAN+rVV10": 0.89, "RPBE": 0.9}, {"member": "a dangling bond on C, backed by three Si, at H187, 0.8 Å into the 4H-SiC from interface 2, the C face, (000-1), of 4H-SiC under SiO₂", "HSE06": 0.82, "HISS": 1.0, "LC-ωPBE": 1.09, "r²SCAN": 0.7, "r²SCAN+rVV10": 0.71, "RPBE": 0.67}, {"member": "a dangling bond on Si, backed by three C, at H183, 0.8 Å into the 4H-SiC from interface 1, the Si face, (0001), of 4H-SiC under SiO₂", "note": "In HSE06 and r²SCAN the program warned that an end may lie above its minimum, which would make the barrier from it too low. In HSE06 the path from the end has to climb at least 0.97 eV out of a well past the top, which is more than its barrier. So no rate is given that way. In HSE06 the path passes a well of at least 0.97 eV, so it is more than one step, and only one of its tops was climbed. In HSE06 the path dips at least 0.76 eV under its start on that side of the top, so the barrier from that dip is higher. In r²SCAN the path from the end has to climb at least 0.88 eV out of a well past the top, which is more than its barrier. So no rate is given that way. In r²SCAN the path passes a well of at least 0.88 eV, so it is more than one step, and only one of its tops was climbed. In r²SCAN the path dips at least 0.65 eV under its start on that side of the top, so the barrier from that dip is higher.", "HSE06": 0.36, "HISS": 0.46, "LC-ωPBE": 0.49, "r²SCAN": 0.4, "r²SCAN+rVV10": 0.39, "RPBE": 0.28}, {"member": "a dangling bond on Si, backed by three O, at H189, 4.6 Å into the amorphous SiO₂ from interface 1, the Si face, (0001), of 4H-SiC under SiO₂", "note": "In HSE06 and r²SCAN the step between the relaxed ends differs from its name, as Si188–N283 is bonded at both ends.", "HSE06": 0.56, "HISS": 0.76, "LC-ωPBE": 0.8, "r²SCAN": 0.43, "r²SCAN+rVV10": 0.41, "RPBE": 0.32}], "agreement": {"margin": 0.05, "all methods": {"on_each_member's_sign": {"agree": 4, "disagree": 0}, "on_each_pair's_order": {"agree": 5, "disagree": 0, "too_close_to_tell": 1}}, "HISS against HSE06": {"on_each_member's_sign": {"agree": 4, "disagree": 0}, "on_each_pair's_order": {"agree": 6, "disagree": 0}, "mean_difference": 0.167, "mean_absolute_difference_as_percent_of_the_mean_size": 23.7, "mean_absolute_difference_in_changes_between_members_as_percent_of_their_mean_size": 12.7}, "LC-ωPBE against HSE06": {"on_each_member's_sign": {"agree": 4, "disagree": 0}, "on_each_pair's_order": {"agree": 6, "disagree": 0}, "mean_difference": 0.235, "mean_absolute_difference_as_percent_of_the_mean_size": 33.2, "mean_absolute_difference_in_changes_between_members_as_percent_of_their_mean_size": 22.0}, "r²SCAN against HSE06": {"on_each_member's_sign": {"agree": 4, "disagree": 0}, "on_each_pair's_order": {"agree": 5, "disagree": 0, "too_close_to_tell": 1}, "mean_difference": -0.105, "mean_absolute_difference_as_percent_of_the_mean_size": 17.7, "mean_absolute_difference_in_changes_between_members_as_percent_of_their_mean_size": 31.0}, "r²SCAN+rVV10 against HSE06": {"on_each_member's_sign": {"agree": 4, "disagree": 0}, "on_each_pair's_order": {"agree": 5, "disagree": 0, "too_close_to_tell": 1}, "mean_difference": -0.108, "mean_absolute_difference_as_percent_of_the_mean_size": 17.3, "mean_absolute_difference_in_changes_between_members_as_percent_of_their_mean_size": 29.8}, "RPBE against HSE06": {"on_each_member's_sign": {"agree": 4, "disagree": 0}, "on_each_pair's_order": {"agree": 5, "disagree": 0, "too_close_to_tell": 1}, "mean_difference": -0.165, "mean_absolute_difference_as_percent_of_the_mean_size": 23.3, "mean_absolute_difference_in_changes_between_members_as_percent_of_their_mean_size": 21.2}}}, {"quantity": "the reaction energy, in eV", "methods_and_checks": ["Plane-wave PAW DFT, with waves that fade out about a cutoff of 510 eV and end at 561, the one k-point (¼, ¼, ¼) and 0.01 eV of Gaussian smearing. A learned potential proposed each route, and r²SCAN and HSE06 each relaxed its ends and its elastic band, unless a member's note says otherwise. The other hybrids are single points on HSE06's path, and the other functionals on r²SCAN's. Each member has its own lowest route, so the partner atoms can differ, as well as what the series changes. A route has a start and an end. Each is this route's own local minimum, with the reactants or the products side by side, and their lowest form can lie well under it. A site alone was relaxed once from the clean stack's structure, with no search for lower forms. Against 10 measured activation energies of H₂'s reaction with dangling bonds and of the H's loss, with zero-point terms, HSE06 was 0.35 eV off on average (16% of their size). That missed our marks, but beat predicting no change between like cases. The others' mean misses were: HISS 0.36 eV (17%), r²SCAN 0.39 eV (18%). At the Si and Ge of a channel, its barriers counted from H₂ in the gas were on average 0.33 eV too low (21%), and its energies to free an H atom 0.48 eV too high (18%). Some of the measured barriers count from H₂ dissolved in the oxide, which could move that first error by 0.1 eV (6%) either way. Those are all in Si, SiGe, SiC or SiO₂, and no other material's, passivant's or step's energy was checked."], "members": [{"member": "a dangling bond on C, backed by three Si, at H184, 0.8 Å into the 4H-SiC from interface 2, the C face, (000-1), of 4H-SiC under SiO₂", "HSE06": 2.33, "HISS": 2.41, "LC-ωPBE": 2.23, "r²SCAN": 2.46, "r²SCAN+rVV10": 2.4, "RPBE": 2.4}, {"member": "a dangling bond on C, backed by three Si, at H187, 0.8 Å into the 4H-SiC from interface 2, the C face, (000-1), of 4H-SiC under SiO₂", "HSE06": 1.06, "HISS": 1.07, "LC-ωPBE": 0.94, "r²SCAN": 1.17, "r²SCAN+rVV10": 1.13, "RPBE": 1.05}, {"member": "a dangling bond on Si, backed by three C, at H183, 0.8 Å into the 4H-SiC from interface 1, the Si face, (0001), of 4H-SiC under SiO₂", "note": "In HSE06 and r²SCAN the program warned that an end may lie above its minimum, which would make the barrier from it too low. In HSE06 the path from the end has to climb at least 0.97 eV out of a well past the top, which is more than its barrier. So no rate is given that way. In HSE06 the path passes a well of at least 0.97 eV, so it is more than one step, and only one of its tops was climbed. In HSE06 the path dips at least 0.76 eV under its start on that side of the top, so the barrier from that dip is higher. In r²SCAN the path from the end has to climb at least 0.88 eV out of a well past the top, which is more than its barrier. So no rate is given that way. In r²SCAN the path passes a well of at least 0.88 eV, so it is more than one step, and only one of its tops was climbed. In r²SCAN the path dips at least 0.65 eV under its start on that side of the top, so the barrier from that dip is higher.", "HSE06": 1.81, "HISS": 1.88, "LC-ωPBE": 1.78, "r²SCAN": 1.81, "r²SCAN+rVV10": 1.8, "RPBE": 1.93}], "agreement": {"margin": 0.05, "all methods": {"on_each_member's_sign": {"agree": 3, "disagree": 0}, "on_each_pair's_order": {"agree": 3, "disagree": 0}}, "HISS against HSE06": {"on_each_member's_sign": {"agree": 3, "disagree": 0}, "on_each_pair's_order": {"agree": 3, "disagree": 0}, "mean_difference": 0.0533, "mean_absolute_difference_as_percent_of_the_mean_size": 3.1, "mean_absolute_difference_in_changes_between_members_as_percent_of_their_mean_size": 5.5}, "LC-ωPBE against HSE06": {"on_each_member's_sign": {"agree": 3, "disagree": 0}, "on_each_pair's_order": {"agree": 3, "disagree": 0}, "mean_difference": -0.0833, "mean_absolute_difference_as_percent_of_the_mean_size": 4.8, "mean_absolute_difference_in_changes_between_members_as_percent_of_their_mean_size": 7.1}, "r²SCAN against HSE06": {"on_each_member's_sign": {"agree": 3, "disagree": 0}, "on_each_pair's_order": {"agree": 3, "disagree": 0}, "mean_difference": 0.08, "mean_absolute_difference_as_percent_of_the_mean_size": 4.6, "mean_absolute_difference_in_changes_between_members_as_percent_of_their_mean_size": 10.2}, "r²SCAN+rVV10 against HSE06": {"on_each_member's_sign": {"agree": 3, "disagree": 0}, "on_each_pair's_order": {"agree": 3, "disagree": 0}, "mean_difference": 0.0433, "mean_absolute_difference_as_percent_of_the_mean_size": 2.9, "mean_absolute_difference_in_changes_between_members_as_percent_of_their_mean_size": 6.3}, "RPBE against HSE06": {"on_each_member's_sign": {"agree": 3, "disagree": 0}, "on_each_pair's_order": {"agree": 3, "disagree": 0}, "mean_difference": 0.06, "mean_absolute_difference_as_percent_of_the_mean_size": 3.8, "mean_absolute_difference_in_changes_between_members_as_percent_of_their_mean_size": 10.2}}}, {"quantity": "the top's height over the separated reactants, with the site neutral, any molecule in the gas and any carrier at the band edge of 4H-SiC, in eV", "methods_and_checks": ["Plane-wave PAW DFT, with waves that fade out about a cutoff of 510 eV and end at 561, the one k-point (¼, ¼, ¼) and 0.01 eV of Gaussian smearing. A learned potential proposed each route, and r²SCAN and HSE06 each relaxed its ends and its elastic band, unless a member's note says otherwise. The other hybrids are single points on HSE06's path, and the other functionals on r²SCAN's. Each member has its own lowest route, so the partner atoms can differ, as well as what the series changes. A route has a start and an end. Each is this route's own local minimum, with the reactants or the products side by side, and their lowest form can lie well under it. A site alone was relaxed once from the clean stack's structure, with no search for lower forms. Against 10 measured activation energies of H₂'s reaction with dangling bonds and of the H's loss, with zero-point terms, HSE06 was 0.35 eV off on average (16% of their size). That missed our marks, but beat predicting no change between like cases. The others' mean misses were: HISS 0.36 eV (17%), r²SCAN 0.39 eV (18%). At the Si and Ge of a channel, its barriers counted from H₂ in the gas were on average 0.33 eV too low (21%), and its energies to free an H atom 0.48 eV too high (18%). Some of the measured barriers count from H₂ dissolved in the oxide, which could move that first error by 0.1 eV (6%) either way. Those are all in Si, SiGe, SiC or SiO₂, and no other material's, passivant's or step's energy was checked."], "members": [{"member": "a dangling bond on C, backed by three Si, at H184, 0.8 Å into the 4H-SiC from interface 2, the C face, (000-1), of 4H-SiC under SiO₂", "HSE06": 2.9, "HISS": 3.08, "LC-ωPBE": 3.08, "r²SCAN": 2.6, "r²SCAN+rVV10": 2.28, "RPBE": 3.36}, {"member": "a dangling bond on C, backed by three Si, at H187, 0.8 Å into the 4H-SiC from interface 2, the C face, (000-1), of 4H-SiC under SiO₂", "HSE06": 2.97, "HISS": 3.1, "LC-ωPBE": 3.13, "r²SCAN": 2.71, "r²SCAN+rVV10": 2.38, "RPBE": 3.5}, {"member": "a dangling bond on Si, backed by three C, at H183, 0.8 Å into the 4H-SiC from interface 1, the Si face, (0001), of 4H-SiC under SiO₂", "note": "In HSE06 and r²SCAN the program warned that an end may lie above its minimum, which would make the barrier from it too low. In HSE06 the path from the end has to climb at least 0.97 eV out of a well past the top, which is more than its barrier. So no rate is given that way. In HSE06 the path passes a well of at least 0.97 eV, so it is more than one step, and only one of its tops was climbed. In HSE06 the path dips at least 0.76 eV under its start on that side of the top, so the barrier from that dip is higher. In r²SCAN the path from the end has to climb at least 0.88 eV out of a well past the top, which is more than its barrier. So no rate is given that way. In r²SCAN the path passes a well of at least 0.88 eV, so it is more than one step, and only one of its tops was climbed. In r²SCAN the path dips at least 0.65 eV under its start on that side of the top, so the barrier from that dip is higher.", "HSE06": 2.58, "HISS": 2.64, "LC-ωPBE": 2.64, "r²SCAN": 2.34, "r²SCAN+rVV10": 2.05, "RPBE": 3.12}, {"member": "a dangling bond on Si, backed by three O, at H189, 4.6 Å into the amorphous SiO₂ from interface 1, the Si face, (0001), of 4H-SiC under SiO₂", "note": "In HSE06 and r²SCAN the step between the relaxed ends differs from its name, as Si188–N283 is bonded at both ends.", "HSE06": 0.63, "HISS": 0.67, "LC-ωPBE": 0.8, "r²SCAN": 0.3, "r²SCAN+rVV10": 0.04, "RPBE": 0.94}], "agreement": {"margin": 0.05, "all methods": {"on_each_member's_sign": {"agree": 3, "disagree": 0, "too_close_to_tell": 1}, "on_each_pair's_order": {"agree": 5, "disagree": 0, "too_close_to_tell": 1}}, "HISS against HSE06": {"on_each_member's_sign": {"agree": 4, "disagree": 0}, "on_each_pair's_order": {"agree": 5, "disagree": 0, "too_close_to_tell": 1}, "mean_difference": 0.103, "mean_absolute_difference_as_percent_of_the_mean_size": 4.5, "mean_absolute_difference_in_changes_between_members_as_percent_of_their_mean_size": 6.7}, "LC-ωPBE against HSE06": {"on_each_member's_sign": {"agree": 4, "disagree": 0}, "on_each_pair's_order": {"agree": 5, "disagree": 0, "too_close_to_tell": 1}, "mean_difference": 0.142, "mean_absolute_difference_as_percent_of_the_mean_size": 6.3, "mean_absolute_difference_in_changes_between_members_as_percent_of_their_mean_size": 5.0}, "r²SCAN against HSE06": {"on_each_member's_sign": {"agree": 4, "disagree": 0}, "on_each_pair's_order": {"agree": 6, "disagree": 0}, "mean_difference": -0.283, "mean_absolute_difference_as_percent_of_the_mean_size": 12.4, "mean_absolute_difference_in_changes_between_members_as_percent_of_their_mean_size": 4.2}, "r²SCAN+rVV10 against HSE06": {"on_each_member's_sign": {"agree": 3, "disagree": 0, "too_close_to_tell": 1}, "on_each_pair's_order": {"agree": 6, "disagree": 0}, "mean_difference": -0.583, "mean_absolute_difference_as_percent_of_the_mean_size": 25.7, "mean_absolute_difference_in_changes_between_members_as_percent_of_their_mean_size": 3.7}, "RPBE against HSE06": {"on_each_member's_sign": {"agree": 4, "disagree": 0}, "on_each_pair's_order": {"agree": 6, "disagree": 0}, "mean_difference": 0.46, "mean_absolute_difference_as_percent_of_the_mean_size": 20.3, "mean_absolute_difference_in_changes_between_members_as_percent_of_their_mean_size": 10.4}}}]}